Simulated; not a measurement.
{"formula": "Y6BiP2Te3", "space_group": "C2/m", "property": "plasma frequency and Fermi velocity", "method": {"name": "r²SCAN+rVV10", "program": "The DFT code and BoltzTraP2 26.3.1", "known_error": "In our tests on 28 metals, its plasma frequencies missed the measured ones by 13% in the median and were mostly too high, most of all in the magnets Fe and FeSn, at 1.7 and 2.6 times the measured."}, "notes": ["BoltzTraP2 interpolated the bands from 457 irreducible k-points. The sums over the Fermi surface are at 300 K, without spin–orbit coupling. The plasma frequency is Drude's, unscreened. All electrons are taken to have one mean free path λ, which isn't calculated. Correlations that make electrons heavier are left out."], "values": {"plasma_frequency_eV": 2.36, "rms_fermi_velocity_1e5_m_per_s": 4.6, "resistivity_times_mean_free_path_1e-16_ohm_m2": 43.5, "lowest_plasma_frequency_eV": 1.94, "highest_plasma_frequency_eV": 2.96, "resistivity_times_mean_free_path_along_best_axis_1e-16_ohm_m2": 27.1, "resistivity_times_mean_free_path_along_worst_axis_1e-16_ohm_m2": 67.5}, "structure": {"cell": {"a": 18.654, "b": 4.198, "c": 8.602, "beta": 104.25}, "sites": [["Y", "4i", 0.1715, 0, 0.1222], ["Y", "4i", 0.1771, 0, 0.5646], ["Y", "4i", 0.4829, 0, 0.741], ["Bi", "2a", 0, 0, 0], ["P", "4i", 0.3304, 0, 0.6612], ["Te", "2c", 0, 0, 0.5], ["Te", "4i", 0.339, 0, 0.1658]], "relaxed_in": "r²SCAN+rVV10", "starting_structure": "a calculated one from the Alexandria database"}, "ground_state": {"method": "r²SCAN+rVV10", "program": "dft", "energy_above_hull_meV_per_atom": 26, "magnetic_order": "none"}, "notes_on_the_results": {"notes": ["The plasma frequency is 2.96 eV along b, 2.04 at 12° from the normal to the bc plane and 1.94 at 12° from c, with a root mean square of 2.36. On their own k-mesh, these sums have 0.27 states per eV and atom at the Fermi level.", "The resistivity times λ is 27.1 × 10⁻¹⁶ Ω m² along b, 58.3 at 8° from the normal to the bc plane and 67.5 at 8° from c, with a harmonic mean of 43.5."]}, "run_times": {"this_property": ["r²SCAN+rVV10 single point with band energies, 5 runs (12 atoms, 160 k-points): from 14 s (bands at 69 k-points) to 27 s (bands at 320 k-points) on 16 vCPUs (AMD EPYC), summing to 1.9 min.", "BoltzTraP2, band interpolation and Boltzmann transport, 3 runs (12 atoms, 4 bands): from 2 s (69 irreducible k-points) to 2 s (457 irreducible k-points) on 4 vCPUs (AMD EPYC), summing to 6 s.", "Together these used 30 vCPU-minutes."]}}